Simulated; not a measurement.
{"formula": "LaIrAsF", "space_group": "P4/nmm", "property": "plasma frequency and Fermi velocity", "method": {"name": "r²SCAN", "program": "The DFT code and BoltzTraP2 26.3.1", "known_error": "In our tests on 28 metals, its plasma frequencies missed the measured ones by 13% in the median and were mostly too high, most of all in the magnets Fe and FeSn, at 1.7 and 2.6 times the measured."}, "notes": ["BoltzTraP2 interpolated the bands from 360 irreducible k-points. The sums over the Fermi surface are at 300 K, without spin–orbit coupling. The plasma frequency is Drude's, unscreened. All electrons are taken to have one mean free path λ, which isn't calculated. Correlations that make electrons heavier are left out."], "caution": "Some of these results are doubtful; see the notes after them.", "structure": {"origin_choice": 2, "cell": {"a": 4.062, "c": 8.641}, "sites": [["La", "2c", 0.25, 0.25, 0.3123], ["Ir", "2a", 0.75, 0.25, 0], ["As", "2c", 0.25, 0.25, 0.8334], ["F", "2b", 0.75, 0.25, 0.5]], "relaxed_in": "r²SCAN", "starting_structure": "a calculated one from the Alexandria database"}, "values": {"plasma_frequency_eV": 1.1, "rms_fermi_velocity_1e5_m_per_s": 2.44, "resistivity_times_mean_free_path_1e-16_ohm_m2": 105, "lowest_plasma_frequency_eV": 0.88, "highest_plasma_frequency_eV": 1.2, "resistivity_times_mean_free_path_along_best_axis_1e-16_ohm_m2": 86.1, "resistivity_times_mean_free_path_along_worst_axis_1e-16_ohm_m2": 190}, "ground_state": {"method": "r²SCAN", "program": "dft", "energy_above_hull_meV_per_atom": 50, "magnetic_order": "none"}, "notes_on_the_results": {"notes": ["The plasma frequency is 1.20 eV in the ab plane and 0.88 along c, with a root mean square of 1.10. On their own k-mesh, these sums have 0.14 states per eV and atom at the Fermi level.", "The resistivity times λ is 86.1 × 10⁻¹⁶ Ω m² in the ab plane and 190 along c, with a harmonic mean of 105.", "In this method it has few carriers, whose number rests on a slight overlap of the bands, so these figures are only rough.", "The remaining notes are on the crystal's structure and ground state.", "The ground state's bands, in r²SCAN, touch or overlap only slightly, and that functional can close a real gap."]}, "run_times": {"this_property": ["r²SCAN single point with band energies, 2 runs (8 atoms, 294 k-points): 14 s (bands at 65 k-points) and 15 s (bands at 147 k-points) on 4 vCPUs (AMD EPYC).", "r²SCAN single point with band energies, 3 runs (8 atoms, 294 k-points): from 9 s (bands at 360 k-points) to 11 s (bands at 320 k-points) on 16 vCPUs (AMD EPYC), summing to 31 s.", "BoltzTraP2, band interpolation and Boltzmann transport, 3 runs (8 atoms, 4 bands): from 3 s (65 irreducible k-points) to 3 s (360 irreducible k-points) on 4 vCPUs (AMD EPYC), summing to 9 s.", "Together these used 11 vCPU-minutes."]}}